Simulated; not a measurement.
{"material": "amorphous Hf₆₀La₂₂Sc₁₈ oxide", "family": "amorphous high-κ oxides", "design": {"base": "Hf", "second": "La", "second_percent": 22, "third": "Sc", "third_percent": 18, "fourth": null, "fourth_percent": 0, "nitrogen": 0}, "nominal_atomic_percent": {"Hf": 21.43, "La": 7.86, "O": 64.29, "Sc": 6.43}, "method": "One cell of this glass, which learned potentials quenched from the melt and DFT then relaxed. One cell's values scatter about the glass's. Springs kept the hot anions from pairing. So fast a quench leaves more disorder than a real glass has, and the composition may really crystallise or unmix. VASP then calculated the cells in r²SCAN+rVV10 at one k-point, without spin. A cell counts as relaxed if no force is over 0.15 eV/Å. A learned potential proposes how the ions follow a strain or a field, and directions in which it slides are pinned. That can leave one cell's modulus a fifth too high. The moduli are Voigt's averages, an upper bound. Neighbours are counted within 1.32 times the cation's usual distance to its three nearest anions, and their means are over the cations. The mean bond length averages each kind of bond's median. The formation energy is from the elements' crystals and molecules, whose runs had their own cutoff and k-meshes, with no correction. The electrons' responses are plain r²SCAN's. The spectrum is of independent electrons on a finer mesh, with the empty bands raised by HSE06's shift. Tauc's line is fitted where α is 30,000 to 200,000 per cm, and no gap is given where it ends well below the cells' lowest transitions. The index is at 633 nm, from ε∞ in a finite field, with that spectrum's dispersion.", "check_against_measurements": {"summary": "Against measurements on dense films and bulk glasses of oxides and oxynitrides, this method's mean error, and its root-mean-square error in a change, were: density 1% low and 5% (45 cases); Young's modulus 18% low and 21% (29 cases); index 1% high and 3% (34 cases); dielectric constant κ 3% low and 37% (76 cases); Tauc gap 13% low and 23% (31 cases, and 1 with no value). Over amorphous materials of all sorts, they were 1% high and 2% for 50 bond lengths, and 1% high and 13% for 53 coordination numbers. No formation energy or thermal conductivity was compared.", "properties": {"density": {"bar": "met", "least_change_taken_as_resolved": "12%"}, "Young's modulus": {"bar": "missed, with an error in a change of 21% (23% among films), against a bar of 11% and 64% for predicting no change", "least_change_taken_as_resolved": "26%"}, "refractive index": {"bar": "missed, with an error in a change of 4.1% among films, against a bar of 3.5% and 19% for predicting no change", "least_change_taken_as_resolved": "7%"}, "dielectric constant κ": {"bar": "missed, with an error in a change of 37% (45% among films), against a bar of 15% and 90% for predicting no change", "least_change_taken_as_resolved": "57%"}, "Tauc gap": {"bar": "missed, with an error in a change of 23%, against a bar of 9% and 39% for predicting no change", "least_change_taken_as_resolved": "26%"}, "mean bond length": {"bar": "missed, with an error in a change of 2.7% among films, against a bar of 2% and 22% for predicting no change", "least_change_taken_as_resolved": "4%"}, "mean coordination number": {"bar": "missed, with an error in a change of 13% (15% among films), against a bar of 10% and 69% for predicting no change", "least_change_taken_as_resolved": "17%"}}}, "atoms_in_the_cell": {"Hf": 21, "La": 8, "O": 63, "Sc": 6}, "density_g_per_cm3": 7.705, "youngs_modulus_gpa": 117.061, "mean_coordination": 6.343, "mean_bond_length_angstrom": 2.204, "formation_energy_ev_per_atom": -3.783, "static_dielectric_constant": 18.502, "refractive_index": 2.057, "tauc_gap_ev": 5.624, "bulk_modulus_gpa": 126.977, "shear_modulus_gpa": 43.474, "electronic_dielectric_constant": 4.112, "hse06_gap_between_levels_at_gamma_ev": 5.572, "failures": [], "structure_from_the_learned_potential": {"cubic_cell_side_angstrom": 10.979, "positions_angstrom": {"Hf": [[2.244, 6.547, 3.204], [0.634, 2.442, 6.828], [6.999, 4.313, 1.719], [4.866, 1.313, 2.863], [9.019, 2.418, 4.023], [0.466, 1.788, 10.624], [3.278, 3.786, 1.477], [1.642, 7.158, 10.906], [0.965, 1.573, 3.012], [6.923, 5.715, 8.874], [0.959, 6.532, 6.195], [5.223, 9.134, 2.916], [3.921, 7.921, 8.182], [8.053, 0.827, 1.083], [10.952, 4.617, 1.511], [3.4, 3.757, 4.812], [3.152, 0.734, 8.152], [7.894, 10.152, 4.12], [5.86, 9.966, 6.681], [4.963, 2.072, 10.456], [0.038, 4.762, 9.205]], "La": [[5.592, 6.435, 5.058], [6.134, 2.485, 6.529], [2.591, 9.794, 5.167], [3.363, 4.495, 8.277], [10.757, 9.386, 2.171], [2.951, 10.185, 0.473], [8.905, 6.72, 3.585], [9.053, 8.022, 7.558]], "O": [[5.672, 9.089, 8.518], [9.086, 7.871, 1.519], [1.398, 3.04, 1.017], [7.337, 3.809, 8.223], [5.042, 6.198, 8.656], [10.772, 6.079, 10.942], [0.204, 5.975, 2.963], [2.805, 6.629, 7.116], [1.762, 5.692, 9.447], [8.284, 3.835, 5.177], [5.284, 3.162, 1.795], [4.482, 2.392, 8.48], [10.469, 2.957, 2.645], [3.253, 8.013, 10.085], [10.901, 2.104, 4.95], [1.644, 0.394, 9.69], [0.414, 7.92, 7.59], [6.735, 5.538, 3.197], [7.052, 5.249, 10.889], [7.33, 0.956, 7.986], [9.154, 0.314, 2.756], [5.794, 10.367, 4.645], [9.485, 8.976, 4.118], [2.083, 5.495, 1.292], [3.764, 5.006, 3.139], [1.976, 5.226, 4.902], [2.748, 2.476, 3.259], [4.78, 4.506, 6.087], [6.952, 2.127, 10.773], [7.676, 10.221, 0.058], [0.827, 0.508, 1.292], [9.533, 1.147, 10.645], [2.582, 2.876, 6.443], [7.657, 7.527, 9.668], [3.764, 1.474, 1.029], [4.343, 0.234, 9.801], [7.839, 9.673, 6.242], [9.239, 5.653, 8.721], [0.21, 4.601, 7.111], [3.729, 10.593, 2.982], [4.747, 8.399, 6.237], [1.206, 2.925, 8.925], [6.458, 0.147, 2.368], [5.117, 8.946, 0.961], [7.819, 2.601, 2.4], [4.497, 0.441, 6.681], [3.986, 7.752, 3.655], [8.118, 1.017, 5.163], [7.36, 6.245, 6.875], [1.344, 0.569, 7.049], [9.722, 2.233, 7.679], [1.424, 7.821, 4.703], [2.804, 9.635, 7.838], [6.923, 8.315, 3.641], [9.896, 10.121, 8.123], [5.004, 2.376, 4.509], [1.875, 8.082, 1.784], [10.197, 3.552, 10.562], [8.959, 5.093, 1.695], [1.045, 10.781, 3.865], [3.975, 3.861, 10.587], [0.658, 8.856, 10.473], [9.865, 6.435, 5.83]], "Sc": [[0.785, 9.692, 8.606], [8.933, 0.407, 7.004], [6.394, 9.01, 10.391], [8.348, 2.303, 9.247], [8.981, 4.851, 6.743], [8.808, 6.562, 0.149]]}}, "structure_relaxed_by_dft": {"cubic_cell_side_angstrom": 10.977, "positions_angstrom": {"Hf": [[2.253, 6.545, 3.207], [0.623, 2.439, 6.829], [6.996, 4.322, 1.727], [4.868, 1.311, 2.854], [9.017, 2.4, 4.016], [0.462, 1.79, 10.628], [3.274, 3.775, 1.48], [1.653, 7.153, 10.905], [0.962, 1.573, 3.011], [6.928, 5.708, 8.883], [0.957, 6.529, 6.19], [5.224, 9.125, 2.91], [3.935, 7.921, 8.17], [8.048, 0.838, 1.08], [10.951, 4.622, 1.513], [3.393, 3.749, 4.809], [3.159, 0.742, 8.145], [7.888, 10.15, 4.102], [5.89, 10.0, 6.693], [4.953, 2.073, 10.452], [0.038, 4.767, 9.21]], "La": [[5.561, 6.441, 5.083], [6.155, 2.502, 6.486], [2.614, 9.779, 5.185], [3.363, 4.498, 8.27], [10.793, 9.365, 2.194], [2.943, 10.175, 0.471], [8.89, 6.724, 3.586], [9.049, 8.02, 7.56]], "O": [[5.68, 9.095, 8.509], [9.079, 7.886, 1.508], [1.401, 3.025, 1.042], [7.344, 3.796, 8.219], [5.041, 6.198, 8.655], [10.777, 6.096, 10.938], [0.198, 6.009, 2.955], [2.814, 6.633, 7.101], [1.758, 5.701, 9.434], [8.289, 3.803, 5.194], [5.285, 3.154, 1.784], [4.491, 2.393, 8.472], [10.48, 2.99, 2.677], [3.253, 8.024, 10.074], [10.88, 2.06, 4.956], [1.651, 0.406, 9.69], [0.415, 7.903, 7.609], [6.736, 5.523, 3.225], [7.032, 5.246, 10.89], [7.308, 0.907, 7.946], [9.157, 0.33, 2.76], [5.796, 10.352, 4.651], [9.487, 8.982, 4.115], [2.079, 5.492, 1.293], [3.763, 4.998, 3.146], [1.968, 5.224, 4.895], [2.748, 2.463, 3.267], [4.77, 4.496, 6.091], [6.94, 2.117, 10.767], [7.638, 10.245, 0.041], [0.799, 0.507, 1.292], [9.518, 1.176, 10.636], [2.564, 2.895, 6.446], [7.661, 7.523, 9.656], [3.755, 1.478, 1.032], [4.344, 0.233, 9.793], [7.857, 9.657, 6.228], [9.224, 5.639, 8.728], [0.2, 4.595, 7.102], [3.745, 10.584, 2.973], [4.758, 8.417, 6.25], [1.177, 2.928, 8.919], [6.465, 0.142, 2.377], [5.108, 8.956, 0.958], [7.82, 2.603, 2.393], [4.485, 0.441, 6.666], [3.986, 7.744, 3.665], [8.081, 1.014, 5.155], [7.355, 6.243, 6.871], [1.346, 0.577, 7.054], [9.701, 2.218, 7.67], [1.433, 7.821, 4.707], [2.797, 9.633, 7.837], [6.926, 8.312, 3.631], [9.906, 10.13, 8.111], [5.001, 2.383, 4.495], [1.902, 8.083, 1.785], [10.239, 3.577, 10.614], [8.953, 5.095, 1.687], [1.072, 10.782, 3.868], [3.955, 3.853, 10.584], [0.678, 8.862, 10.492], [9.862, 6.437, 5.826]], "Sc": [[0.791, 9.692, 8.616], [8.95, 0.393, 6.963], [6.381, 9.001, 10.384], [8.302, 2.244, 9.209], [8.981, 4.848, 6.741], [8.814, 6.568, 0.153]]}}, "run_times": ["melt and quench on the learned potential PET-MAD-S 1.6 (with VASP's single points, to correct its pressure), 6 runs (98 atoms): 9,657 to 18,863 s each on 4 vCPUs (AMD EPYC).", "r²SCAN+rVV10 relaxation in VASP, 6 runs (98 atoms): 569 to 5,859 s each on 16 vCPUs (AMD EPYC, Intel Xeon).", "r²SCAN response to a field in VASP, 3 runs (98 atoms): 1,635 to 3,005 s each on 16 vCPUs (AMD EPYC, Intel Xeon).", "r²SCAN+rVV10 force constants in VASP, 3 runs (98 atoms): 934 to 1,241 s each on 16 vCPUs (AMD EPYC).", "r²SCAN+rVV10 elastic constants in VASP, 5 runs (98 atoms): 1,159 to 2,411 s each on 16 vCPUs (AMD EPYC, Intel Xeon).", "HSE06 levels in VASP, 3 runs (98 atoms): 340 to 656 s each on 16 vCPUs (AMD EPYC).", "r²SCAN optical spectrum in VASP, 3 runs (98 atoms): 931 to 1,167 s each on 16 vCPUs (AMD EPYC)."]}